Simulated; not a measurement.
{"film": "amorphous In–Ga–Zn oxide (In:Ga:Zn = 1:4:1)", "defect": "two H in an oxygen vacancy", "method": "Plane-wave PAW DFT in VASP 6.6.1, with the potentials In_d, Ga_d_GW, Zn, O and H, at 450 eV, in a periodic amorphous cell of about 72 metal atoms, made self-consistent at the one k-point (¼, ¼, ¼). Each run begins with a rough one in PBEsol, which in a charged cell gives a BRMIX warning, as it starts from neutral atoms. Every run is a single point at a structure that r²SCAN relaxed in our DFT code, in a cell that a learned potential had quenched. A defect's structure is a minimum from a search about one site. It needn't be the lowest there, nor its charge the stable one. The cell has one defect for about 100 O, and a uniform background cancels any charge. Its O are matched to the perfect film's by the least movement, which also names any vacant site, and a distance from the defect is from the nearest of that site and its H. r²SCAN and LAK are meta-GGAs, and HSE06 is a screened hybrid. A quadrupole coupling, as NMR sees it, is C_Q = eQV_zz/h, where V_zz is the largest principal value in size of the electric field gradient at the nucleus, with the atoms at rest and no spin. η is that tensor's asymmetry, from 0 to 1, and near 1 the sign of C_Q means little. Q is 2.85783 for ²H, −25.58 for ¹⁷O, 772 for ¹¹⁵In, 107 for ⁷¹Ga and 122 for ⁶⁷Zn, in mb (Pyykkö, Mol. Phys. 116, 1328, 2018), the last good to 8%. The cores are frozen, so their polarisation is left out. The atoms described are any H, any hydroxyl's O, the nearest metal to any H on metal and, where electrons are trapped, the nearby metal or pair of metals whose spheres gain most s electrons in r²SCAN. Beside an H, those must also match the metals that hold the electrons in our DFT code. If that leaves no O or no metal, the most changed one is added, which is that within 4 Å whose 1s level the defect moves most, up or down. In, Ga and Zn count as bonded to O within 2.65, 2.35 and 2.5 Å, and to H within 2.45, 2.2 and 2.25, and H to O within 1.3. Sites with no such form, which can be most of them, give no value. Two sites that lead to one form count once, and a quantity is over those that have it in all its methods.", "film's_making": "The film is modelled by 8 cubic, periodic and stoichiometric cells of 174 atoms, with no surface and no hydrogen of their own. A learned potential cooled each from a melt, at 10 K/ps from 1,900 to 700 K, at no pressure. r²SCAN relaxed the cells to zero pressure, though a cube keeps a shear stress of about 1 GPa, and aged them: it put a vacancy (neutral, and +2) or a proton at each O, or a hydride beside each metal atom, relaxed, undid that and relaxed again, and kept any form that was over 0.04 eV lower with no O–O or metal–metal bond. A wider search can still find lower ones. A sputtered or ALD film isn't made so, and its structure may differ.", "known_errors": "Against PySCF's r²SCAN with all electrons in 11 small molecules, the gradients at In, Ga and Zn were on average 10 to 12% too small with the usual potentials, and 2 to 4% with semicore ones, which free the next s and p shells. With either they were about 4% too small at O, and 3% too large at H. In four cells of amorphous InGaZnO₄, semicore potentials raised In's by 10%, Ga's by 9% and Zn's by 4%. No value here is corrected for that. In five defects' cells with the usual potentials, a cutoff of 600 eV or four k-points moved an element's in r²SCAN by under 1% on average. No larger cell was tried, and no second code has repeated a film.", "lab_check": "Against seven measured couplings of Zn, Ga and O in crystalline oxides and hydroxides, r²SCAN's median miss was 20%, which misses our bar of 15%, LAK's 20% and HSE06's 18%. r²SCAN's were 20 to 26% too small at three Ga, 43% at the one Zn, and up to 17% too large at three O. With semicore potentials, which we tried afterwards, its median miss was 18%. We found none at In or H, or in a film.", "summary_of": "Quadrupole couplings", "density_g/cm³": 5.53, "cells": 8, "the size of ²H's C_Q at a hydroxyl's H at charge +2, in MHz": {"values": 9, "how_many_of_those_are_of_a_form_that": {"lies over another that a wider search found at its site": 1, "leaves a lasting rearrangement of the film": 1, "relaxes to another structure in HSE06": 1}, "mean": {"r²SCAN": 0.234, "LAK": 0.233, "HSE06": 0.235}, "standard_deviation": {"r²SCAN": 0.033, "LAK": 0.034, "HSE06": 0.034}, "least": {"r²SCAN": 0.172, "LAK": 0.169, "HSE06": 0.173}, "most": {"r²SCAN": 0.289, "LAK": 0.289, "HSE06": 0.291}}, "the size of ²H's C_Q at an H on metal at charge +2, in MHz": {"values": 9, "how_many_of_those_are_of_a_form_that": {"lies over another that a wider search found at its site": 1, "leaves a lasting rearrangement of the film": 1, "relaxes to another structure in HSE06": 1}, "mean": {"r²SCAN": 0.071, "LAK": 0.073, "HSE06": 0.073}, "standard_deviation": {"r²SCAN": 0.018, "LAK": 0.019, "HSE06": 0.018}, "least": {"r²SCAN": 0.041, "LAK": 0.042, "HSE06": 0.043}, "most": {"r²SCAN": 0.1, "LAK": 0.104, "HSE06": 0.104}, "mean_by_the_atom's_neighbours,_or_for_a_hydroxyl's_H_by_its_O's": {"Ga (3 values)": {"r²SCAN": 0.075, "LAK": 0.078, "HSE06": 0.076}, "Ga2 (3 values)": {"r²SCAN": 0.088, "LAK": 0.091, "HSE06": 0.091}}}, "the size of ²H's C_Q at an H on metal at charge 0, in MHz": {"values": 16, "how_many_of_those_are_of_a_form_that": {"leaves a lasting rearrangement of the film": 6}, "mean": {"r²SCAN": 0.07, "LAK": 0.072, "HSE06": 0.071}, "standard_deviation": {"r²SCAN": 0.016, "LAK": 0.017, "HSE06": 0.016}, "least": {"r²SCAN": 0.04, "LAK": 0.041, "HSE06": 0.042}, "most": {"r²SCAN": 0.097, "LAK": 0.1, "HSE06": 0.099}, "mean_by_the_atom's_neighbours,_or_for_a_hydroxyl's_H_by_its_O's": {"Ga (6 values)": {"r²SCAN": 0.075, "LAK": 0.078, "HSE06": 0.076}, "GaZn (3 values)": {"r²SCAN": 0.07, "LAK": 0.072, "HSE06": 0.072}}}, "the size of ¹⁷O's C_Q at a hydroxyl's O at charge +2, in MHz": {"values": 9, "how_many_of_those_are_of_a_form_that": {"lies over another that a wider search found at its site": 1, "leaves a lasting rearrangement of the film": 1, "relaxes to another structure in HSE06": 1}, "mean": {"r²SCAN": 5.34, "LAK": 5.44, "HSE06": 5.42}, "standard_deviation": {"r²SCAN": 1.06, "LAK": 1.03, "HSE06": 1.08}, "least": {"r²SCAN": 3.94, "LAK": 4.18, "HSE06": 3.93}, "most": {"r²SCAN": 7.05, "LAK": 7.02, "HSE06": 7.22}}, "the size of ¹⁷O's C_Q at the most changed O within 4 Å at charge 0, in MHz": {"values": 8, "how_many_of_those_are_of_a_form_that": {"leaves a lasting rearrangement of the film": 3}, "mean": {"r²SCAN": 3.43, "LAK": 3.25, "HSE06": 3.56}, "standard_deviation": {"r²SCAN": 1.6, "LAK": 1.49, "HSE06": 1.65}, "least": {"r²SCAN": 1.15, "LAK": 1.09, "HSE06": 1.2}, "most": {"r²SCAN": 6.31, "LAK": 5.93, "HSE06": 6.54}}, "the size of ⁷¹Ga's C_Q at the nearest metal to an H on metal at charge +2, in MHz": {"values": 7, "how_many_of_those_are_of_a_form_that": {"lies over another that a wider search found at its site": 1, "leaves a lasting rearrangement of the film": 1}, "mean": {"r²SCAN": 20.3, "LAK": 20.3, "HSE06": 21.0}, "standard_deviation": {"r²SCAN": 3.2, "LAK": 3.2, "HSE06": 3.2}, "least": {"r²SCAN": 16.0, "LAK": 15.9, "HSE06": 16.8}, "most": {"r²SCAN": 25.6, "LAK": 25.5, "HSE06": 26.4}}, "the size of ⁷¹Ga's C_Q at the nearest metal to an H on metal at charge 0, in MHz": {"values": 11, "how_many_of_those_are_of_a_form_that": {"leaves a lasting rearrangement of the film": 4}, "mean": {"r²SCAN": 22.9, "LAK": 22.9, "HSE06": 23.5}, "standard_deviation": {"r²SCAN": 4.3, "LAK": 4.3, "HSE06": 4.3}, "least": {"r²SCAN": 16.8, "LAK": 17.0, "HSE06": 17.8}, "most": {"r²SCAN": 28.6, "LAK": 28.7, "HSE06": 29.3}}}